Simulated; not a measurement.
{"formula": "CsGaUBr6", "space_group": "P-31c", "property": "band gap", "method": {"name": "HSE06, without phonons or spin–orbit coupling", "program": "dft", "known_error": "We have no test on such magnets, and in our tests on four magnetic dioxides of actinides HSE06 missed the measured gap by 0.3 eV on average."}, "notes": ["The least direct gap is taken within one spin.", "HSE06's band edges were sought on its k-mesh, at points where the ground state's bands lie at or near their edges, and where its own levels pointed to a narrower gap. So a place that symmetry doesn't fix is usually taken from those bands, and is only rough.", "Spin–orbit coupling, which is left out, splits a partly filled f shell, and may change this gap markedly.", "Coordinates of k are in the reciprocal axes of the conventional cell.", "The remaining notes are on the crystal's structure and ground state.", "The ground state's moments on uranium are the spins alone, without the orbital moments that spin–orbit coupling brings. The real moments on uranium, and their order, may be quite different, or they may vanish.", "r²SCAN+U can choose the wrong magnetic order, or give one to a crystal that really has none."], "caution": "The crystal's structure or ground state is in some doubt; see the notes after the results.", "structure": {"cell": {"a": 7.781, "c": 15.31}, "sites": [["Cs", "2b", 0, 0, 0], ["Ga", "2c", "1/3", "2/3", 0.25], ["U", "2d", "2/3", "1/3", 0.25], ["Br", "12i", 0.0287, 0.3881, 0.6437]], "relaxed_in": "r²SCAN+U (U = 1 eV on uranium)", "starting_structure": "a calculated one from the Alexandria database"}, "values": {"band_gap_eV": 2.61, "gap_type": "indirect, but nearly direct", "valence_top_at": "Γ", "conduction_bottom_at": "near k = (0.36, 0.29, 0.11)", "least_direct_gap_eV": 2.64, "least_direct_gap_at": "Γ", "band_gap_with_spin_orbit_eV": null, "sizes_of_the_largest_moments_within_atomic_spheres_μB": {"U": 1.95}}, "ground_state": {"method": "r²SCAN+U", "program": "dft", "energy_above_hull_meV_per_atom": 112, "band_gap_eV": 1.47, "band_gap_with_spin_orbit_eV": 1.26, "magnetic_order": "ferromagnetic", "kind_of_order_is_decided_in_this_method": false}, "notes_on_the_results": {"notes": ["Both edges belong to the majority spin.", "HSE06 with spin–orbit coupling isn't set up here for magnets. The change that the coupling makes in r²SCAN+U would leave a gap of 2.41 eV, but what it does to this partly filled shell there needn't hold in HSE06.", "The remaining notes are on the crystal's structure and ground state.", "The magnetic order is undecided, since the lowest states are too close to rank with confidence. The spins lie 7.8 Å or more apart and hardly couple, so they would be paramagnetic at all but the lowest temperatures."]}, "run_times": {"this_property": ["HSE06 single point with band energies, 2 runs (18 atoms, 12 k-points, bands at 3 k-points, spin-polarised): 3.9 to 4.3 min each on 32 vCPUs (Intel Xeon).", "PBEsol+U single point, 2 runs (18 atoms, 4 k-points, spin-polarised): 26 to 29 s each on 4 vCPUs (Intel Xeon).", "PBEsol+U search for the lowest filling of the orbitals (18 atoms, 4 k-points, spin-polarised, light settings): 82 s on 4 vCPUs (Intel Xeon).", "Together these used 4.5 vCPU-hours."]}}